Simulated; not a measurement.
{"formula": "NaCrO2", "space_group": "R-3m", "property": "surface energy and band edges", "of": {"face": "(1 0 -1 4)", "termination": "O, with NaCr at 0.15 Å beneath it as cut"}, "method": {"name": "r²SCAN+U (U = 1 eV on Cr) on a slab, with HSE06 for the band edges that are marked so", "program": "dft", "known_error": "Magnets with a gap are untested, and on ten faces of other crystals ionisation energies were on average 0.8 eV too low in r²SCAN and 0.4 eV off in HSE06, and up to 1.7 and 1.1 too low. No slab in those tests had a U."}, "notes": ["Those differ slightly, which adds to the error of any difference between the runs, and can by itself fail a check.", "The slab was started in the crystal's magnetic order, and no other was tried at the face.", "The band edges are the crystal's own, and leave out the face's states in the gap.", "The moments are sizes, for each element's outermost atoms, however deep those lie. Each is within a sphere whose radius is about 0.4 of its atom's shortest bond, so a change in that bond at the face changes the value by that alone.", "The cut breaks 10.6 Cr–O (2.02 Å) and 10.6 Na–O (2.35 Å) bonds per nm², for the two new faces together.", "With a U, the d or f electrons at a face may have several states, and no other was sought.", "The slab is bare and stoichiometric. A learned potential (PET-OMat) chose its cut and starting positions, from which r²SCAN+U relaxed it, with its middle held. A reconstruction may have been missed.", "The remaining notes are on the crystal's structure and ground state.", "In our tests on oxides, the gap in r²SCAN with a U missed measured ones by 0.5 eV on average, and was about as often too wide as too narrow.", "r²SCAN+U can choose the wrong magnetic order, or give one to a crystal that really has none."], "caution": "The crystal's structure or ground state is in some doubt; see the notes after the results.", "structure": {"cell": {"a": 2.977, "c": 15.889}, "sites": [["Na", "3a", 0, 0, 0], ["Cr", "3b", 0, 0, 0.5], ["O", "6c", 0, 0, 0.233]], "relaxed_in": "r²SCAN+U (U = 1 eV on Cr)", "starting_structure": "a calculated one from the Materials Project", "slab": {"atoms": 80, "thickness_A": 21.6, "surface_cell": {"a": 5.94, "b": 6.32, "gamma": 90.0}}}, "values": {"surface_energy_J_per_m2": 1.07, "ionisation_energy_eV": 4.2, "electron_affinity_eV": 0.86, "ionisation_energy_hse06_eV": 5.08, "electron_affinity_hse06_eV": 0.23, "gap_at_face_eV": 2.43, "filled_surface_states_above_valence_top_eV": 0.23, "empty_surface_states_below_conduction_bottom_eV": 0.69, "tensile_surface_stress_averaged_over_directions_N_per_m": 1.6, "outer_atoms_move_out_from_slab_middle_A": {"O": -0.03}, "moment_within_spheres_of_topmost_atoms_μB": {"Cr": 2.36}, "their_moment_within_spheres_in_the_crystal_μB": {"Cr": 2.45}}, "ground_state": {"method": "r²SCAN+U", "program": "dft", "energy_above_hull_meV_per_atom": 0, "magnetic_order": "antiferromagnetic"}, "notes_on_the_results": {"notes": ["The remaining notes are on the crystal's structure and ground state.", "A non-collinear magnetic order, of which none was calculated, is likely to be lower.", "In its magnetic order, a distortion strains the crystal by up to 0.3% and shifts atoms by up to 0.01 Å, which is averaged out in the structure that is given."]}, "run_times": {"this_property": ["The learned potential PET-OMat, first guess at the structure, which DFT may not use (16 atoms): 8 s on 4 vCPUs (AMD EPYC).", "The learned potential PET-OMat, screening and relaxations of candidate slabs, 4 runs: from 34 s (at most 96 atoms, 1 face) to 3.3 min (at most 200 atoms, 3 faces) on 16 vCPUs (AMD EPYC), summing to 7.8 min.", "r²SCAN+U relaxation in a fixed cell, 8 runs (spin-polarised, cell with vacuum): from 23 s (48 atoms, 9 k-points, 5 steps) to 2.8 min (48 atoms, 49 k-points, 2 steps) on 16 vCPUs (AMD EPYC), summing to 12 min.", "r²SCAN+U single point, 10 runs (spin-polarised): from 10 s (48 atoms, 6 k-points, cell with vacuum) to 92 s (96 atoms, 15 k-points, cell with vacuum) on 16 vCPUs (AMD EPYC), summing to 8.4 min.", "r²SCAN+U single point (16 atoms, 80 k-points, spin-polarised): 15 s on 4 vCPUs (AMD EPYC).", "r²SCAN+U single point (16 atoms, 96 k-points, spin-polarised): 20 s on 4 vCPUs (Intel Xeon Platinum 8488C).", "r²SCAN+U single point (16 atoms, 1,430 k-points, spin-polarised): 23 s on 16 vCPUs (AMD EPYC).", "r²SCAN+U single point with band energies, 3 runs (spin-polarised, cell with vacuum): from 2.6 min (80 atoms, 16 k-points, bands at 29 k-points) to 3.5 min (96 atoms, 8 k-points, bands at 18 k-points) on 16 vCPUs (AMD EPYC), summing to 9.2 min.", "r²SCAN+U single point with band energies, 2 runs (16 atoms, bands at 1 k-point, spin-polarised): 9 s (36 k-points) and 12 s (48 k-points) on 4 vCPUs (AMD EPYC).", "HSE06 single point with band energies (16 atoms, 36 k-points, bands at 4 k-points, spin-polarised): 34 s on 16 vCPUs (AMD EPYC).", "HSE06 single point, 3 runs (6 k-points, spin-polarised, cell with vacuum): from 2.2 min (48 atoms) to 5.7 min (64 atoms) on 16 vCPUs (AMD EPYC), summing to 13 min.", "r²SCAN+U relaxation in a fixed cell (32 atoms, 12 k-points, spin-polarised, cell with vacuum, 4 steps): 2.2 min on 16 vCPUs (AMD EPYC).", "r²SCAN+U single point, 3 runs (spin-polarised, cell with vacuum): from 88 s (32 atoms, 16 k-points) to 16 min (48 atoms, 110 k-points) on 16 vCPUs (AMD EPYC), summing to 22 min.", "HSE06 single point (32 atoms, 16 k-points, spin-polarised, cell with vacuum): 47 min on 16 vCPUs (AMD EPYC).", "Together these used 33 vCPU-hours.", "These runs were for 4 cuts of its faces together."]}}